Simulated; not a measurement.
{"formula": "C17H13AgClN3S", "space_group": "P-1", "property": "refractive index and optical absorption", "method": {"name": "r²SCAN+rVV10 by independent particles, moved to HSE06's gap, without excitons, local fields, phonons or spin–orbit coupling", "program": "dft", "known_error": "In our tests on three crystals of molecules or rare-gas atoms the refractive index was 6 to 9% too high, partly because their relaxed cells are denser than the measured ones."}, "notes": ["Local fields, which are strong in a molecule or a molecular ion, would lower the index most along its bonds, and can halve the birefringence.", "The onsets rest on HSE06's gap, which is too narrow in such crystals, and leave out excitons, which lower a real edge and so take back much of that error, or reverse it. In our two tests, that gap lay 0.3 and 0.4 eV above the measured edge of absorption.", "Coordinates of k are in the reciprocal axes of the conventional cell.", "The remaining notes are on the crystal's structure and ground state.", "r²SCAN+rVV10 puts Cu's and Ag's filled d levels too high, so such a compound's gap is typically 0.6 to 1.1 eV too narrow, and can close."], "values": {"refractive_index_at_long_wavelengths": 1.89, "electronic_permittivity": 3.56, "refractive_index_at_589_nm": 1.95, "refractive_index_at_589_nm_by_polarisation": {"at 47° from b": 1.7, "at 40° from a": 1.96, "at 46° from b": 2.15}, "birefringence_at_long_wavelengths": 0.397, "birefringence_at_589_nm": 0.454, "abbe_number": 19, "onset_of_direct_absorption_at_1_per_μm_eV": 3.75, "onset_above_band_gap_eV": 0.08, "onset_of_direct_absorption_at_10_per_μm_eV": 4.35, "direct_absorption_at_589_nm_per_μm": 0, "efficiency_of_an_ideal_solar_cell_0.5_μm_thick_by_direct_absorption_percent": 0.3}, "structure": {"cell": {"a": 9.322, "b": 9.48, "c": 9.813, "alpha": 105.09, "beta": 102.62, "gamma": 107.89}, "sites": [["Ag", "2i", 0.0041, 0.0027, 0.3119], ["C", "2i", 0.0243, 0.2781, 0.0167], ["C", "2i", 0.1328, 0.9877, 0.1648], ["C", "2i", 0.1746, 0.5248, 0.1553], ["C", "2i", 0.1758, 0.4564, 0.6289], ["C", "2i", 0.2166, 0.9096, 0.9674], ["C", "2i", 0.2128, 0.6127, 0.6368], ["C", "2i", 0.2331, 0.6696, 0.2725], ["C", "2i", 0.2518, 0.5066, 0.0468], ["C", "2i", 0.2949, 0.3968, 0.644], ["C", "2i", 0.3219, 0.0567, 0.0578], ["C", "2i", 0.3437, 0.2503, 0.3065], ["C", "2i", 0.3674, 0.7907, 0.2801], ["C", "2i", 0.3685, 0.7094, 0.6597], ["C", "2i", 0.3859, 0.6281, 0.0537], ["C", "2i", 0.4436, 0.7703, 0.1725], ["C", "2i", 0.451, 0.4941, 0.668], ["C", "2i", 0.4892, 0.6508, 0.6766], ["N", "2i", 0.045, 0.3919, 0.1346], ["N", "2i", 0.1015, 0.8689, 0.0349], ["N", "2i", 0.2688, 0.101, 0.1771], ["H", "2i", 0.0546, 0.3803, 0.6106], ["H", "2i", 0.12, 0.6593, 0.6235], ["H", "2i", 0.1756, 0.6865, 0.3566], ["H", "2i", 0.2128, 0.8296, 0.865], ["H", "2i", 0.2668, 0.2744, 0.6363], ["H", "2i", 0.2678, 0.3176, 0.2978], ["H", "2i", 0.3404, 0.2157, 0.4041], ["H", "2i", 0.4296, 0.132, 0.0488], ["H", "2i", 0.3947, 0.8301, 0.6623], ["H", "2i", 0.4145, 0.9029, 0.3718], ["H", "2i", 0.4437, 0.6108, 0.9695], ["H", "2i", 0.4565, 0.553, 0.3224], ["H", "2i", 0.4489, 0.1337, 0.8149], ["S", "2i", 0.1564, 0.3153, 0.9163], ["Cl", "2i", 0.1775, 0.9533, 0.5598]], "relaxed_in": "r²SCAN+rVV10", "starting_structure": "a measured one from the Crystallography Open Database"}, "ground_state": {"method": "r²SCAN+rVV10", "program": "dft", "energy_above_hull_meV_per_atom": 247, "magnetic_order": "none"}, "notes_on_the_results": {"notes": ["Every transition is moved up by 0.96 eV, which makes the least direct gap 3.75 eV, as in HSE06. The band gap in HSE06 is 3.67 eV, and without phonons nothing is absorbed between the two.", "The transition across r²SCAN+rVV10's least direct gap, at a point near k = (0.37, −0.48, 0.34), is weak: its Kane energy 2|p|²/m is 0.04 eV, as a mean over polarisations. The first transition at that point whose mean Kane energy is 1 eV or more lies 0.60 eV higher.", "Some polarisation reaches 1 per μm at 3.75 eV, and at 4.47 eV all of them do, a spread of 0.71 eV. The first polarisation lies at 33° from c and the last at 46° from b, 17° apart. In between, the strongest absorption falls back to 0.28 per μm, at 3.92 eV.", "Up to 11 eV, the mean ε₂, smoothed by 0.1 eV, has peaks of 4.1 at 4.5 eV, 6.4 at 6.1 eV, 2.0 at 8.0 eV and 2.2 at 9.3 eV."]}, "run_times": {"this_property": ["HSE06 single point with band energies (72 atoms, 12 k-points, bands at 7 k-points): 40 s on 32 vCPUs (Intel Xeon).", "r²SCAN+rVV10 single point with independent-particle optics (72 atoms, 3×3×3 k-mesh, 307 bands, k·p interpolation between the k-points): 87 s on 16 vCPUs (Intel Xeon).", "r²SCAN+rVV10 single point with independent-particle optics (72 atoms, 3×3×3 k-mesh, 1 k-point for the optics, 102 empty bands): 46 s on 16 vCPUs (Intel Xeon).", "Together these used 57 vCPU-minutes."]}}